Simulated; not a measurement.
{"formula": "Dy2Co(SO4)2(TeO3)2", "space_group": "P-1", "property": "electric field gradients and quadrupole couplings", "method": {"name": "r²SCAN+U (U = 2.3 eV on Co)", "program": "our DFT code", "known_error": "In our tests on 74 crystals, none a known magnet or with a U, 83 quadrupole couplings lay typically 10% from the measured ones, but small ones can be far off, and in four salts with nearly degenerate d orbitals Fe's Mössbauer splittings were mostly 1.6 to 3 times too large."}, "notes": ["The gradients are for atoms at rest. Vzz is the tensor's principal value of largest size. A coupling is the size of eQVzz/h, for the isotope's tabulated quadrupole moment Q (Stone, IAEA, INDC(NDS)-0833, 2021). A site's number counts its element's sites in the structure's order.", "Spin–orbit coupling is left out, which can move the gradients at and beside Te. In our tests it moved some heavy elements' by next to nothing, and Bi's in Bi₂Se₃ by over half.", "The gradients are those of the magnetic state, whose order, uneven filling of the orbitals or slight distortion can give a site a gradient or an asymmetry that the structure's symmetry forbids. Where it makes a site's atoms differ, the largest is given. An NQR line leaves out the hyperfine field of that order, which would split it.", "Any hyperfine field from the 4f moments of Dy is left out.", "The remaining notes are on the crystal's structure and ground state.", "Dy is calculated as trivalent, with its 4f electrons held in the core, so their moment and levels are left out. Its PAW file is pslibrary's, regenerated with an added f projector that was set by agreement with VASP.", "VASP's runs for spin–orbit coupling didn't start from the ground state's filling of the orbitals, and with a U they may have ended in others.", "In our tests on oxides, the gap in r²SCAN with a U missed measured ones by 0.5 eV on average, and was about as often too wide as too narrow.", "The ground state's values with spin–orbit coupling are our DFT code's without it, plus the changes that VASP finds in r²SCAN+U, since our DFT code can't add it with our PAW files that hold 4f electrons in the core.", "r²SCAN+U can choose the wrong magnetic order, or give one to a crystal that really has none."], "caution": "Some of these results are doubtful; see the notes after them.", "values": {"sites": {"Dy": {"Vzz_1e21_V_per_m2": null}, "Co": {"Vzz_1e21_V_per_m2": 10.4, "asymmetry": 0.39, "Vzz_axis": "at 66° to its shortest bond (to O)", "isotope": "59Co", "quadrupole_coupling_size_MHz": 106, "highest_NQR_line_MHz": 22.4}, "Te": {"Vzz_1e21_V_per_m2": -49.2, "asymmetry": 0.12}, "S": {"Vzz_1e21_V_per_m2": 1.81, "asymmetry": 0.65, "isotope": "33S", "quadrupole_coupling_size_MHz": 3.05, "highest_NQR_line_MHz": 1.63}, "O1": {"Vzz_1e21_V_per_m2": 12.7, "asymmetry": 0.13, "isotope": "17O", "quadrupole_coupling_size_MHz": 7.88, "highest_NQR_line_MHz": 2.36}, "O2": {"Vzz_1e21_V_per_m2": 13.6, "asymmetry": 0.15, "isotope": "17O", "quadrupole_coupling_size_MHz": 8.44, "highest_NQR_line_MHz": 2.52}, "O3": {"Vzz_1e21_V_per_m2": 13.1, "asymmetry": 0.19, "isotope": "17O", "quadrupole_coupling_size_MHz": 8.1, "highest_NQR_line_MHz": 2.41}, "O4": {"Vzz_1e21_V_per_m2": 10.0, "asymmetry": 0.06, "isotope": "17O", "quadrupole_coupling_size_MHz": 6.19, "highest_NQR_line_MHz": 1.86}, "O5": {"Vzz_1e21_V_per_m2": 10.3, "asymmetry": 0.23, "isotope": "17O", "quadrupole_coupling_size_MHz": 6.37, "highest_NQR_line_MHz": 1.89}, "O6": {"Vzz_1e21_V_per_m2": 9.79, "asymmetry": 0.55, "isotope": "17O", "quadrupole_coupling_size_MHz": 6.06, "highest_NQR_line_MHz": 1.73}, "O7": {"Vzz_1e21_V_per_m2": 13.7, "asymmetry": 0.1, "isotope": "17O", "quadrupole_coupling_size_MHz": 8.45, "highest_NQR_line_MHz": 2.53}}}, "structure": {"cell": {"a": 5.258, "b": 7.797, "c": 8.08, "alpha": 64.59, "beta": 72.83, "gamma": 85.89}, "sites": [["Dy", "2i", 0.0795, 0.2512, 0.5183], ["Co", "1a", 0, 0, 0], ["Te", "2i", 0.4845, 0.7262, 0.1619], ["S", "2i", 0.2338, 0.7546, 0.7485], ["O", "2i", 0.0941, 0.5936, 0.7549], ["O", "2i", 0.1305, 0.7746, 0.929], ["O", "2i", 0.1787, 0.9251, 0.5858], ["O", "2i", 0.2494, 0.5603, 0.3967], ["O", "2i", 0.2521, 0.9221, 0.1699], ["O", "2i", 0.2759, 0.1945, 0.7484], ["O", "2i", 0.4777, 0.2703, 0.2874]], "relaxed_in": "r²SCAN+U (U = 2.3 eV on Co)", "starting_structure": "a calculated one from the Materials Project"}, "ground_state": {"method": "r²SCAN+U", "program": "our DFT code", "energy_above_hull_meV_per_atom": 0, "magnetic_order_without_4f_moments": "ferromagnetic", "kind_of_order_is_decided_in_this_method": false}, "notes_on_the_results": {"notes": ["In 10²¹ V/m², Vzz comes out as −5.16 (asymmetry 0.87) at Dy. That isn't given as a value, since the 4f electrons are frozen as a round shell, which leaves out their own gradient.", "By Löwdin's projections, Co's d orbitals hold 7.22 electrons, and dxy + dx²−y² − (dxz + dyz)/2 − dz² is +0.38, with z along the axis of Vzz. These counts move charge from anions to cations, so they compare only between sites with like neighbours, and to about 0.03 electron. A positive imbalance makes Vzz more positive, but uneven p orbitals, which aren't counted, often outweigh it.", "Where the asymmetry is near 1, Vzz's sign and axis say little.", "The remaining notes are on the crystal's structure and ground state.", "The magnetic order is undecided, since the lowest states are too close to rank with confidence.", "The electrons with a U may settle in several states, and this is the lowest that a search found in this cell."]}, "run_times": {"this_property": ["Our DFT code, r²SCAN+U single point with electric field gradients (21 atoms, 160 k-points, spin-polarised): 77 s on 16 vCPUs (AMD EPYC).", "Our DFT code, r²SCAN+U single point (21 atoms, 160 k-points, spin-polarised): 91 s on 16 vCPUs (AMD EPYC).", "Together these used 45 vCPU-minutes."]}}